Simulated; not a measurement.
{"formula": "LiNiAsO4", "space_group": "Pnma", "property": "electric field gradients and quadrupole couplings", "method": {"name": "r²SCAN+U (U = 2.4 eV on Ni)", "program": "our DFT code", "known_error": "In our tests on 74 crystals, none a known magnet or with a U, 83 quadrupole couplings lay typically 10% from the measured ones, but small ones can be far off, and in four salts with nearly degenerate d orbitals Fe's Mössbauer splittings were mostly 1.6 to 3 times too large."}, "notes": ["The gradients are for atoms at rest. Vzz is the tensor's principal value of largest size. A coupling is the size of eQVzz/h, for the isotope's tabulated quadrupole moment Q (Stone, IAEA, INDC(NDS)-0833, 2021). A site's number counts its element's sites in the structure's order.", "The gradient at Ni is less sure than the known error says. In our repeats of gradients over 0.3 × 10²¹ V/m² that passed our other checks, our DFT code's and VASP's sizes differed by over a quarter at 17 of 48 sites of Ni and 12 of 44 of Ir, against 4% of all others.", "The gradients are those of the magnetic state, whose order, uneven filling of the orbitals or slight distortion can give a site a gradient or an asymmetry that the structure's symmetry forbids. Where it makes a site's atoms differ, the largest is given. An NQR line leaves out the hyperfine field of that order, which would split it.", "The remaining notes are on the crystal's structure and ground state.", "In our tests on oxides of divalent Mn or Ni, the gap in r²SCAN with a U was mostly too narrow, by up to 1.8 eV.", "r²SCAN+U can choose the wrong magnetic order, or give one to a crystal that really has none."], "caution": "Some of these results are doubtful; see the notes after them.", "values": {"sites": {"Li": {"Vzz_1e21_V_per_m2": -0.094, "asymmetry": 0.94, "isotope": "7Li", "quadrupole_coupling_size_MHz": 0.091, "highest_NQR_line_MHz": 0.052}, "Ni": {"Vzz_1e21_V_per_m2": -1.47, "asymmetry": 0.26, "isotope": "61Ni", "quadrupole_coupling_size_MHz": 5.74, "highest_NQR_line_MHz": 2.91}, "As": {"Vzz_1e21_V_per_m2": -3.29, "asymmetry": 0.68, "Vzz_axis": "towards a neighbouring O", "isotope": "75As", "quadrupole_coupling_size_MHz": 24.8, "highest_NQR_line_MHz": 13.3}, "O1": {"Vzz_1e21_V_per_m2": 12.7, "asymmetry": 0.3, "isotope": "17O", "quadrupole_coupling_size_MHz": 7.86, "highest_NQR_line_MHz": 2.32}, "O2": {"Vzz_1e21_V_per_m2": 13.8, "asymmetry": 0.29, "isotope": "17O", "quadrupole_coupling_size_MHz": 8.56, "highest_NQR_line_MHz": 2.53}, "O3": {"Vzz_1e21_V_per_m2": 11.6, "asymmetry": 0.53, "isotope": "17O", "quadrupole_coupling_size_MHz": 7.17, "highest_NQR_line_MHz": 2.05}}}, "structure": {"cell": {"a": 10.294, "b": 5.909, "c": 4.861}, "sites": [["Li", "4a", 0, 0, 0], ["Ni", "4c", 0.2283, 0.25, 0.4926], ["As", "4c", 0.4065, 0.25, 0.9336], ["O", "4c", 0.0574, 0.25, 0.7058], ["O", "4c", 0.4043, 0.25, 0.2781], ["O", "8d", 0.1691, 0.5284, 0.273]], "relaxed_in": "r²SCAN+U (U = 2.4 eV on Ni)", "starting_structure": "a calculated one from the Materials Project"}, "ground_state": {"method": "r²SCAN+U", "program": "our DFT code", "energy_above_hull_meV_per_atom": 5, "magnetic_order": "antiferromagnetic"}, "notes_on_the_results": {"notes": ["By Löwdin's projections, As's p orbital along the axis of Vzz holds 0.68 electrons, and the two across it 0.69 each on average. These counts move charge from anions to cations, so they compare only between sites with like neighbours, and to about 0.03 electron. In our tests an imbalance of under 0.2 electron followed the gradient poorly.", "Where the asymmetry is near 1, Vzz's sign and axis say little."]}, "run_times": {"this_property": ["Our DFT code, r²SCAN+U single point with electric field gradients (28 atoms, 140 k-points, spin-polarised): 94 s on 16 vCPUs (AMD EPYC).", "Our DFT code, r²SCAN+U single point (28 atoms, 140 k-points, spin-polarised): 75 s on 16 vCPUs (AMD EPYC).", "Together these used 45 vCPU-minutes."]}}